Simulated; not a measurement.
{"formula": "Ba3Sr2CaTe6", "space_group": "C2/m", "property": "lattice thermal conductivity", "of": {"temperature_K": 600}, "method": {"name": "the phonons' Boltzmann equation with three-phonon, four-phonon and isotope scattering, and wave-like tunnelling between branches, on forces from r²SCAN+rVV10", "program": "The DFT code, phono3py 4.13 and FourPhonon 1.3, with our own scripts for the force constants", "known_error": "In our test of r²SCAN near 300 K on 44 crystals that are bonded in three dimensions, it lay typically 13% above single crystals' measured values and 50% above polycrystals', and one in ten was off by a factor of 2."}, "notes": ["Ba and Sr are ordered here on sites with like surroundings, over which a real sample may mix them at random. The conductivity is the ordered model's. Scattering by disorder is left out, so the disordered alloy's may be several times lower, above all where it mixes unlike masses.", "The conductivity is a mean over directions, for the perfect lattice as it is at 0 K, whether or not that survives to this temperature.", "The force constants were fitted to the forces in 118 randomly displaced supercells, with Born charges found by perturbation theory with r²SCAN.", "The strongest bonds set the cubic forces' share, which says little of a loosely held atom.", "The carriers' medians are weighted by the heat that each mode carries, and that of the free path needn't be the product of the other two. These medians follow whichever modes still carry the heat, so more scattering can raise them.", "Branches are counted from the lowest at each wavevector.", "The phonons' mesh has 630 wavevectors, and a listed mode's share of the heat is that of all its equivalent wavevectors together. The modes nearest Γ also stand for the longer waves that the mesh misses, so their shares, and those of the lowest frequencies, depend on the mesh. The four-phonon rates are sampled at random, so the lifetime and share of a mode that is scattered mostly that way can be far off.", "Tunnelling between branches is in the conductivity, and is left out of the shares of the heat and of the medians.", "An element's sites are numbered in the order in which the structure lists them.", "Wavevectors q are in the reciprocal axes of the conventional cell.", "The values leave out spin–orbit coupling.", "The remaining notes are on the crystal's structure and ground state.", "The gap in r²SCAN+rVV10 is typically 20 to 30% too narrow, by our tests.", "With spin–orbit coupling a gap in r²SCAN+rVV10 is usually too narrow, so it needn't be nearer the real one than the gap without."], "structure": {"cell": {"a": 20.933, "b": 4.799, "c": 9.611, "beta": 103.37}, "sites": [["Ba", "2a", 0, 0, 0], ["Ba", "4i", 0.3326, 0, 0.6656], ["Sr", "4i", 0.3344, 0, 0.1681], ["Ca", "2c", 0, 0, 0.5], ["Te", "4i", 0.1603, 0, 0.5886], ["Te", "4i", 0.1697, 0, 0.0762], ["Te", "4i", 0.4979, 0, 0.266]], "relaxed_in": "r²SCAN+rVV10", "starting_structure": "a calculated one from the Alexandria database"}, "values": {"conductivity_W_per_m_K": 2.3, "conductivity_by_axis_W_per_m_K": {"a": 2.4, "b": 2.3, "c": 2.2}, "isotopically_pure_conductivity_W_per_m_K": 2.3, "conductivity_in_100_nm_grains_W_per_m_K": 1.8, "conductivity_by_axis_within_one_100_nm_grain_W_per_m_K": {"a": 1.7, "b": 1.8, "c": 1.8}, "frequency_below_which_heat_is_carried_in_100_nm_grains_cm-1": {"50%": 48, "90%": 86}, "percent_of_heat_by_the_lowest_three_branches_in_100_nm_grains": 45, "lattice_thermal_diffusivity_mm2_per_s": 2.2, "isochoric_heat_capacity_MJ_per_m3_K": 1.05, "heat_carriers": {"median_free_path_nm": 15, "median_speed_km_per_s": 1.6, "median_lifetime_ps": 8.3, "percent_of_heat_capacity_that_carries_half_the_heat": 3.8}, "frequency_below_which_heat_is_carried_cm-1": {"50%": 42, "90%": 82}, "percent_of_heat_by_frequency_cm-1": {"0 to 10": 8, "10 to 20": 12, "20 to 30": 12, "30 to 40": 14, "40 to 50": 16, "50 to 60": 11, "60 to 70": 7, "70 to 80": 7, "80 to 90": 6, "90 to 100": 3, "over 100": 3}, "percent_of_heat_by_branch": {"1": 28, "2": 16, "3": 12, "4": 7, "5": 5, "6": 3, "7 to 36": 29}, "modes_that_carry_the_most_heat": [{"branch": 1, "at": "q = (0, 1/15, 0)", "equivalent_wavevectors": 2, "frequency_cm-1": 8, "speed_km_per_s": 1.7, "lifetime_ps": 440, "percent_of_heat": 2.8}, {"branch": 1, "at": "q = (1/3, 0, 0)", "equivalent_wavevectors": 2, "frequency_cm-1": 9, "speed_km_per_s": 1.6, "lifetime_ps": 340, "percent_of_heat": 2.5}, {"branch": 2, "at": "q = (1/3, 0, 0)", "equivalent_wavevectors": 2, "frequency_cm-1": 9, "speed_km_per_s": 1.6, "lifetime_ps": 320, "percent_of_heat": 2.4}, {"branch": 1, "at": "q = (0, 1/15, 1/7)", "equivalent_wavevectors": 4, "frequency_cm-1": 11, "speed_km_per_s": 1.6, "lifetime_ps": 190, "percent_of_heat": 2.1}, {"branch": 1, "at": "q = (1/3, 1/15, −1/7)", "equivalent_wavevectors": 4, "frequency_cm-1": 13, "speed_km_per_s": 1.6, "lifetime_ps": 160, "percent_of_heat": 1.9}, {"branch": 1, "at": "q = (1/3, 1/15, 1/7)", "equivalent_wavevectors": 4, "frequency_cm-1": 16, "speed_km_per_s": 1.6, "lifetime_ps": 110, "percent_of_heat": 1.1}, {"branch": 2, "at": "q = (0, 1/15, 1/7)", "equivalent_wavevectors": 4, "frequency_cm-1": 12, "speed_km_per_s": 2.1, "lifetime_ps": 52, "percent_of_heat": 1.0}, {"branch": 3, "at": "q = (1/3, 0, −1/7)", "equivalent_wavevectors": 2, "frequency_cm-1": 22, "speed_km_per_s": 3.4, "lifetime_ps": 29, "percent_of_heat": 0.9}], "heat_capacity_weighted_anharmonic_linewidth_percent_of_frequency": 3.1, "that_linewidth_without_four_phonon_scattering_percent": 1.7, "cubic_forces_at_classical_thermal_displacements_percent_of_harmonic": 29, "four_phonon_percent_of_heat_carrying_phonons_scattering": 18, "tunnelling_percent_of_conductivity": 12}, "ground_state": {"method": "r²SCAN+rVV10", "program": "dft", "energy_above_hull_meV_per_atom": 17, "magnetic_order": "none"}, "notes_on_the_results": {"notes": ["The conductivity would be 27% higher without four-phonon scattering, and 1% lower in the relaxation-time approximation.", "Our own correction for the longest sound waves, which phono3py's mesh samples poorly, gives 7% of the conductivity.", "The grains' walls are taken to scatter every phonon. The conductivity in grains includes 0.27 W/(m K) of tunnelling, which was calculated again with the walls' scattering added to the modes' widths. The values by axis within one grain include tunnelling.", "Tunnelling isn't calculated again for the mean values without four-phonon scattering and with one isotope of each element, but is held at 0.27 W/(m K).", "By the fitted force constants, the lowest optical mode at Γ is 40 cm⁻¹, moving the atoms mostly along c, with 52% of its kinetic energy on Te (26% on Te2 and 26% on Te1), 32% on Ba (32% on Ba2) and 16% on Sr; and the lowest mode of the waves that double the cell, at the zone-boundary point q = (1, 0, 0), is 25 cm⁻¹, moving the atoms mostly along b, with 52% of its kinetic energy on Te (28% on Te2 and 24% on Te1), 30% on Ba (30% on Ba2) and 18% on Sr. Under 40 cm⁻¹ the fit can be off by tens of cm⁻¹, and can hide a weak instability. A mode can be low because its atoms are heavy, so these shares needn't show which atom is held most loosely.", "A separate calculation of its harmonic spectrum, by frozen waves, found no imaginary mode at its own wavevectors."]}, "run_times": {"this_property": ["Drawing of randomly displaced supercells: 1 s on 4 vCPUs (Intel Xeon).", "r²SCAN+rVV10 single point, 122 runs: from 9 s (36 atoms, 4 k-points) to 38 s (60 atoms, 9 k-points) on 16 vCPUs (AMD EPYC), summing to 36 min.", "r²SCAN DFPT permittivity and Born charges with their ground state (12 atoms, 36 k-points, further k-points of its own for the field's response): 78 s on 16 vCPUs (AMD EPYC).", "phono3py and FourPhonon, phonon Boltzmann transport with three-phonon scattering and randomly sampled four-phonon processes, after a fit of force constants to given forces (12 atoms, 630 three-phonon q-points): 4.3 min on 16 vCPUs (AMD EPYC).", "Together these used 11 vCPU-hours."]}}